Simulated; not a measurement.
{"formula": "ScNbGe", "space_group": "P4/nmm", "property": "Bader charges", "method": {"name": "r²SCAN, with Bader's analysis of the density", "program": "our DFT code", "known_error": "In our tests on over 100 crystals, our DFT code's and VASP's mean charges of an element differed by 0.01 e in the median, and by about 0.3 e at most, in perchlorates, where our DFT code's match a calculation with all the electrons."}, "notes": ["A Bader charge is not an oxidation state: in a salt it's usually smaller, and in an alloy it also counts how the atoms share the space.", "Our own script averages the atoms' charges, and gives any maximum of the density on a bond between two like atoms of a non-metal or metalloid to those atoms.", "Electrons between the atoms, as in an electride, count as an atom's unless the density has a maximum there.", "The remaining notes are on the crystal's structure and ground state.", "r²SCAN can give a metal moments that are too large, or that the real one lacks, and can choose the wrong order."], "values": {"mean_charges_e": {"Sc": 1.5, "Nb": 0.37, "Ge": -1.88}, "mean_basin_volumes_Å3": {"Sc": 12.3, "Nb": 17.4, "Ge": 27.4}}, "structure": {"origin_choice": 2, "cell": {"a": 3.91, "c": 7.463}, "sites": [["Sc", "2c", 0.25, 0.25, 0.3537], ["Nb", "2a", 0.75, 0.25, 0], ["Ge", "2c", 0.25, 0.25, 0.7371]], "relaxed_in": "r²SCAN", "starting_structure": "a calculated one from the Open Quantum Materials Database"}, "ground_state": {"method": "r²SCAN", "program": "our DFT code", "energy_above_hull_meV_per_atom": 0, "magnetic_order": "ferromagnetic"}, "run_times": {"this_property": ["Our DFT code, r²SCAN single point with Bader charges (6 atoms, 784 k-points, spin-polarised): 42 s on 4 vCPUs (AMD EPYC)."]}}